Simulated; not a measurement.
{"formula": "Ni5RhGa2", "space_group": "Pbam", "property": "magnetocrystalline anisotropy and orbital moments", "method": {"name": "r²SCAN with spin–orbit coupling, in the projected form, by second variation, summed by tetrahedra, without the spins' canting", "program": "dft", "known_error": "On 20 ferromagnetic metals in our tests, given their measured structures and orders, it had the measured easy direction for 16 and the anisotropy constant within a factor of two for 10, but another order can reverse its sign. r²SCAN has no unique form for spins that can tilt. On 60 random magnets with small cells, in the DFT code but with smearing, older PAW data and coarser k-meshes, the spin–orbit part in its multicollinear form, which we trust less, differed from the projected form's by a median of 21%, and had the other sign for 6."}, "notes": ["The anisotropy is for 0 K, and includes the dipolar energy. We haven't tested the orbital moments against measurements.", "An element's sites are numbered as they come in the structure.", "The remaining notes are on the crystal's structure and ground state.", "r²SCAN can give a metal moments that are too large, or that the real one lacks, and can choose the wrong order."], "caution": "Some of these results are doubtful; see the notes after them.", "values": {"anisotropy_constant_MJ_per_m3": 0.08, "anisotropy_energy_meV_per_magnetic_atom": 0.0077, "easy_axis": "c", "hard_axis": "a", "direction_is_clear_of_the_k_point_error": false, "spin_magnetisation_T": 0.3, "orbital_moments_μB": {"spins along c": {"Ni1": 0.024, "Ni2": 0.025, "Ni3": 0.033, "Rh": 0.011}, "spins along b": {"Ni1": 0.028, "Ni2": 0.027, "Ni3": 0.028, "Rh": 0.018}}}, "structure": {"cell": {"a": 5.139, "b": 10.252, "c": 3.531}, "sites": [["Ni", "2a", 0, 0, 0], ["Ni", "4g", 0.0177, 0.2466, 0], ["Ni", "4h", 0.2331, 0.8707, 0.5], ["Rh", "2c", 0, 0.5, 0], ["Ga", "4h", 0.2451, 0.6271, 0.5]], "relaxed_in": "r²SCAN", "starting_structure": "a calculated one from the Alexandria database"}, "ground_state": {"method": "r²SCAN", "program": "dft", "energy_above_hull_meV_per_atom": 47, "magnetic_order": "ferromagnetic"}, "notes_on_the_results": {"notes": ["Spin–orbit coupling is added to the collinear state by second variation. In r²SCAN the spin moments within atomic spheres are Ni1 0.48, Ni2 0.48, Ni3 0.52, Rh 0.30 μB. The magnetic atoms are taken to be those of Ni1, Ni2, Ni3 and Rh.", "The easiest direction comes out as c. Spins along b cost 0.0077 meV per magnetic atom more, and along a, the hardest, 0.0178. The barrier between the first two is K = 0.080 MJ/m³, to within about 0.056 from the k-points and how they are summed. K is too near its error, so which direction is easier isn't settled.", "In meV per magnetic atom, the energy along b less that along c is made of +0.0035 from spin–orbit coupling in second variation with smearing, +0.0040 from removing the smearing and +0.0002 from the dipolar fields between the atoms (without a sample's shape). Half the change in each element's spin–orbit energy is Ni +0.0056, Rh −0.0033, Ga +0.0000. That splits what two elements cause together equally between them, and would add up to the first part if second order were exact. The shares leave out what removing the smearing adds, so they are at best a rough guide to which element causes the anisotropy.", "Orbital moments are means over a site's atoms, projected on orthogonalised (Löwdin) atomic orbitals, in second variation, and positive where parallel to the atom's spin.", "The anisotropy field 2|K|/M would be 0.66 T and the hardness 1.04, but no field, magnetic hardness or energy product is given as a value, since K's sign isn't settled.", "The dipolar part is summed over the spin density of the run without spin–orbit coupling. It leaves out each atom's field on itself, taking an atom to be all the points that lie nearest to it.", "In its projected form, r²SCAN sees the spin density only along the direction that is being tested, so a tilt of the spins away from that direction has no exchange field. Symmetry lets the spins cant when they lie along some of these directions. The projected form leaves out the energy of that canting, which can exceed the whole anisotropy, and reverse its sign.", "The finest k-mesh has 1,728 points. The directions' energies are summed on it by tetrahedra, which have no smearing but converge more slowly with the k-mesh. The density, the spin and orbital moments and the elements' shares have a Gaussian smearing of 0.1 eV. The PAW data and the cutoff, of 528 eV, are the defaults of the DFT code."]}, "run_times": {"this_property": ["r²SCAN single point (16 atoms, 216 k-points, spin-polarised): 21 s on 8 vCPUs (Intel Xeon).", "NumPy and SciPy, dipolar sum over the spin density: 4 s on 8 vCPUs (Intel Xeon).", "r²SCAN single point with force-theorem magnetic anisotropy, continued from the converged state (16 atoms, 216 k-points, 1,728-point k-mesh for the non-self-consistent bands, spin-polarised): 5.3 min on 8 vCPUs (Intel Xeon).", "Together these used 45 vCPU-minutes."]}}